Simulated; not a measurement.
{"formula": "SbAs3Te6", "space_group": "P2_1/m", "property": "orbital make-up of the electronic states", "method": {"name": "r²SCAN+rVV10, with Löwdin's projections of the states", "program": "our DFT code", "known_error": "In our tests on 61 crystals, our DFT code and VASP agreed within 0.05 eV on a centre and 1 point on a share nine times in ten, but another choice of orbitals often changes a share by 10 to 60% of itself, and typically moves a centre by 0.1 eV, or by 0.3 for an early metal's d and 0.7 for a metal's p."}, "notes": ["Our DFT code projects the states on free atoms' orbitals, made orthogonal by Löwdin's method, and our own script averages over energy, so counts and shares are approximate.", "A shell's centre is the mean energy of the middle 80% of its filled states, over all its element's atoms, and its marks are the means around their 10% and 90% points. Its count includes its share of the bonds, so a formally empty shell has one too.", "Energies are from the valence-band top, and states are counted down to −17 eV. A shell may have gaps between its marks, so its centre is a mean and needn't be a level. Weight in a distant band can pull a mark far out, and the centre too.", "The shares of the highest filled and the lowest empty state are means over any states that are degenerate with them. Those within 0.3 eV can differ, since a flatter band nearby can outweigh that state.", "The rest of the states lies in shells that aren't named, such as most elements' outer s, or in no orbital, as between the atoms.", "These states are calculated without spin–orbit coupling, which would split Sb 5p and Te 5p, and could mix or swap the make-up of the band edges.", "The remaining notes are on the crystal's structure and ground state.", "The ground state's band edges weren't searched for again with spin–orbit coupling, so its gap with that may be too wide. The ground state's two gaps alone don't show whether spin–orbit coupling has inverted the bands.", "Without spin–orbit coupling, a narrow gap in r²SCAN+rVV10 of a compound of Sb, Te, Hg or Tl can be too wide as well as too narrow."], "structure": {"cell": {"a": 12.136, "b": 4.08, "c": 13.205, "beta": 106.78}, "sites": [["Sb", "2e", 0.1647, 0.25, 0.4679], ["As", "2e", 0.363, 0.25, 0.9466], ["As", "2e", 0.583, 0.25, 0.6301], ["As", "2e", 0.9167, 0.25, 0.1557], ["Te", "2e", -0.0016, 0.25, 0.6368], ["Te", "2e", 0.1361, 0.25, 0.9863], ["Te", "2e", 0.2552, 0.25, 0.2878], ["Te", "2e", 0.5699, 0.25, 0.8961], ["Te", "2e", 0.612, 0.25, 0.4407], ["Te", "2e", 0.7276, 0.25, 0.214]], "relaxed_in": "r²SCAN+rVV10", "starting_structure": "a calculated one from the Alexandria database"}, "values": {"filled_shells": {"Sb 5s": {"electrons_per_atom": 1.9, "centre_eV": -8.97, "lower_mark_eV": -12.4, "upper_mark_eV": -2.6}, "Sb 5p": {"electrons_per_atom": 2.8, "centre_eV": -3.73, "lower_mark_eV": -9.2, "upper_mark_eV": -1.6}, "As 4s": {"electrons_per_atom": 1.9, "centre_eV": -10.68, "lower_mark_eV": -13.7, "upper_mark_eV": -3.3}, "As 4p": {"electrons_per_atom": 3.0, "centre_eV": -3.97, "lower_mark_eV": -9.2, "upper_mark_eV": -1.9}, "Te 5s": {"electrons_per_atom": 1.9, "centre_eV": -11.02, "lower_mark_eV": -13.2, "upper_mark_eV": -6.8}, "Te 5p": {"electrons_per_atom": 4.1, "centre_eV": -2.62, "lower_mark_eV": -6.2, "upper_mark_eV": -0.7}}, "shares_within_0.3_eV_of_the_valence_band_top_percent": {"Te 5p": 81, "As 4s": 8, "As 4p": 3, "Sb 5s": 2, "Sb 5p": 2, "Te 5s": 1, "the rest": 2}, "shares_within_0.3_eV_of_the_conduction_band_bottom_percent": {"As 4p": 37, "Te 5p": 33, "Sb 5p": 15, "Te 5s": 8, "As 4s": 2, "the rest": 4}, "shares_of_the_highest_filled_state_percent": {"Te 5p": 83, "As 4s": 12, "As 4p": 2, "the rest": 2}, "shares_of_the_lowest_empty_state_percent": {"As 4p": 40, "Te 5p": 28, "Sb 5p": 15, "Te 5s": 10, "As 4s": 3, "the rest": 4}}, "ground_state": {"method": "r²SCAN+rVV10", "program": "our DFT code", "energy_above_hull_meV_per_atom": 30, "magnetic_order": "none"}, "run_times": {"this_property": ["Our DFT code, r²SCAN+rVV10 single point with density of states (20 atoms, 63 k-points, 350-point k-mesh for the density of states): 80 s on 16 vCPUs (AMD EPYC)."]}}